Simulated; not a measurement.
{"formula": "HfSn(PO4)2", "space_group": "C2/m", "property": "Mössbauer parameters", "of": {"nucleus": "119Sn"}, "method": {"name": "r²SCAN", "program": "dft", "known_error": "In our tests its isomer shifts missed 27 measured ones by 0.12 mm/s on average, and its splittings were typically a quarter off, and too large for tin(II)."}, "notes": ["The parameters are for atoms at rest. Velocities are for the γ ray of 23.87 keV. The splitting has the sign of eQVzz, for the excited level's tabulated quadrupole moment Q of −132 mb (Stone, IAEA, INDC(NDS)-0833, 2021).", "The isomer shift is against CaSnO₃ or SnO₂, from the density at the nucleus by a straight line that is fitted to the measured shifts of 27 sites. How well it ranks similar crystals hasn't been tested.", "Spin–orbit coupling is left out, which can move the gradients at and beside Hf and Sn. In our tests it moved some heavy elements' by next to nothing, and Bi's in Bi₂Se₃ by over half.", "The remaining notes are on the crystal's structure and ground state.", "The gap in r²SCAN is typically 20 to 30% too narrow, by our tests."], "structure": {"cell": {"a": 8.341, "b": 5.349, "c": 7.483, "beta": 89.74}, "sites": [["Hf", "2a", 0, 0, 0], ["Sn", "2c", 0, 0, 0.5], ["P", "4i", 0.3559, 0, 0.7721], ["O", "4i", 0.2329, 0, 0.9249], ["O", "4i", 0.2845, 0, 0.5877], ["O", "8j", 0.0371, 0.2639, 0.2017]], "relaxed_in": "r²SCAN", "starting_structure": "a calculated one from the Alexandria database"}, "values": {"sites": {"Sn": {"isomer_shift_mm_per_s": 4.6, "quadrupole_splitting_mm_per_s": 0.85, "Vzz_1e21_V_per_m2": -9.8, "asymmetry": 0.51, "Vzz_axis": "at 16° to its shortest bond (to O)"}}}, "ground_state": {"method": "r²SCAN", "program": "dft", "energy_above_hull_meV_per_atom": 55, "magnetic_order": "none"}, "notes_on_the_results": {"notes": ["By Löwdin's projections, Sn's valence shell holds 1.96 s and 0.90 p electrons, of which the p orbital along the axis of Vzz holds 0.36 electrons, and the two across it 0.27 each on average. These counts move charge from anions to cations, so they compare only between sites with like neighbours, and to about 0.03 electron. In our tests an imbalance of under 0.2 electron followed the gradient poorly. In a few test crystals an s electron was worth about +3.6 mm/s of shift, and a p electron −0.4."]}, "run_times": {"this_property": ["r²SCAN single point with electric field gradients (12 atoms, 240 k-points): 15 s on 4 vCPUs (AMD EPYC).", "r²SCAN single point (12 atoms, 240 k-points): 23 s on 4 vCPUs (AMD EPYC).", "Together these used 2.5 vCPU-minutes."]}}